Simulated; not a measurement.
{"what": "Modifying a surface, as before an etch: added F, on W(110), with half a layer of O in threefold hollows (2×1)", "coverage": "16 F atoms in the cell, which is 14.2 per nm², or 1 for each (1×1) cell of the unreconstructed face", "series": "The coverage changes, through 4, 8, 12, 16 and 24 in the cell.", "method": "Plane-wave PAW DFT in our DFT code, with a smooth cutoff centred on 570 eV, a Γ-centred 3×3 mesh, a dipole correction, and Gaussian smearing of 0.2 eV, extrapolated to zero. Slabs and gases were relaxed in r²SCAN+rVV10. RPBE and rev-vdW-DF2 are single points on the r²SCAN+rVV10 structures and lattice, and of those only rev-vdW-DF2 has dispersion. The cell keeps the untreated lattice, so a modified layer can be strained. Energies have no zero-point, thermal or spin–orbit terms, and none is a barrier. Each slab's energy had a search for lower electronic states, spin-polarised ones included. Each gas is the lowest of a few shapes, in each functional's own lowest spin, which needn't be the measured ground state.", "starting_surface": "W₆₄O₈, over 113.1 Å². The slab was cut from the bulk crystal, with 4 atomic layers. The lowest 2 are held at the bulk's places.", "search": "Basin hopping with short anneals, on the learned potentials PET-MAD-XS and PET-MAD-S (1.6), which have no spin, tried 19,302 structures, with the added atoms on the surface, in its bonds and beneath it. From the lowest, 200 more were tried on another learned potential. The lowest structures on like materials and with other added elements were also tried here, first on a learned potential. The surface's own atoms could move, but none was added or lost. A structure didn't count if a molecule had come off, if two like added atoms had bonded, if one lay among the held atoms, or if it stood over 6 Å above the starting top. DFT calculated 20 of them and relaxed 4, with PET-MAD-S choosing the optimiser's steps. DFT ranked them without spin, apart from the few that had a search for lower states, and then tried 19 of the others again with spin. The lowest in this cell needn't be the real surface's form, nor one that it can reach.", "known_errors": "This kind's check against measurements passed for structures, and missed for energies and levels. In r²SCAN+rVV10, 25 bond lengths of adatoms on metals, Si and Ge were off by a mean 1.3% (0.03 Å), and the commonest site was right in all 30 layers, though for I on Ni(100) the lowest structure was a rebuilt one, and not the measured overlayer. It overbound H, O, Cl and I on metals by a mean 12% of the bond to the free atom (0.41 eV in 14 cases, against a mark of 8%), and by 28% in the four with a halogen. On those 14, rev-vdW-DF2 erred by 12% and RPBE by 5%. They take the lowest calculated coverage, which can be below the measured one. In r²SCAN+rVV10, eight changes of a work function, ionisation energy or electron affinity were off by a mean 38% (0.51 eV, against a mark of 25%), and 11 of 12 measured signs were right. The largest error was 87% (2.6 eV), for O on diamond, where the search found a rebuilt layer that the real surface needn't have. Against nine measured enthalpies of reactions among main-group gases, the bare electronic energies were off by a mean 2% (0.16 eV) in r²SCAN+rVV10, 8% in RPBE, 5% in rev-vdW-DF2 and 2% in HSE06. Against four of tungsten's fluorides, which also lack spin–orbit coupling, r²SCAN+rVV10 overbound by a mean 7% (0.9 eV). Removal energies haven't been checked against measurements, and aren't etch rates. They can jump by several eV between coverages, with how well the hole heals. Of about 1,600 whose remaining atoms another calculation also reached, a fifth were over 10% lower with the rest in its lowest known form. RPBE's removal energies can be far below the others'. In one test each on Si, TiN and HfO₂, relaxing the slabs in RPBE at its own volume raised them by 1, 5 and 19% (up to 0.65 eV), which closed under a fifth of that difference. A second search, twice as hard and from another seed, ended over 0.05 eV a cell above or below the first in 3 of 78 plain overlayers, and in 33 of 76 rebuilt layers. Those 33 differed by a median 3% of the mean reaction energy (0.04 eV), and four by over 10%. On the same structures and one k-point, VASP differed from our DFT code by a mean 0.7% in both 173 reaction energies (0.01 eV) and 100 removal energies (0.03 eV). Lower structures can still have been missed. A rebuilt layer's shift of levels depends on the structure that its search ended in, which all the methods share. In 76 such layers a second search moved it by a mean 22% (0.24 eV) in r²SCAN+rVV10, and by up to 2 eV, with a change of sign. It moved 78 plain overlayers' shifts by a mean 4%, and seven of those by 0.05 to 0.5 eV.", "lowest_structure_in_r²SCAN+rVV10": "Back bonds broken in the cell: 12. Added atoms that lie beneath a neighbour: 0. The starting surface's adsorbed O counts among its own atoms, so an O's hop to another site also breaks back bonds. Atoms other than H, N, O, S and halogens that lie over 1.2 Å from the starting places that they best match: 2 W (up to 4.0 Å; 2 lifted by over 1.5 Å, and at most 3.4).", "reaction_energies_eV (negative is downhill)": [{"reaction": "1/2 F₂(g) → F(surface)", "mean_from_the_starting_surface": {"r²SCAN+rVV10": -3.63, "RPBE": -3.15, "rev-vdW-DF2": -3.41}, "methods_on_its_sign": "they agree", "mean_from_12_to_16_in_the_cell": {"r²SCAN+rVV10": -3.28, "RPBE": -3.09, "rev-vdW-DF2": -3.16}}, {"reaction": "F(g) → F(surface)", "mean_from_the_starting_surface": {"r²SCAN+rVV10": -4.49, "RPBE": -4.13, "rev-vdW-DF2": -4.59}, "methods_on_its_sign": "they agree"}, {"reaction": "HF(g) → F(surface) + 1/2 H₂(g)", "mean_from_the_starting_surface": {"r²SCAN+rVV10": -0.81, "RPBE": -0.46, "rev-vdW-DF2": -0.7}, "methods_on_its_sign": "they agree"}], "taking_off_an_atom": {"about": "The energy to take one atom of the surface into the gas, alone or with ligands from within 5 Å. PET-MAD-S ranked up to 12 unlike atoms that have enough within that reach, mostly with only their own and the nearest others, and DFT relaxed what the easiest of those left behind. That had no further search, so each value is an upper bound on its reaction's energy in this cell. A lone atom was taken from a modified site. Bonds and moves are net changes, since a like atom can drop into the hole. Only these products were tried.", "from_this_surface": [{"leaves_as": "WF₅(g)", "its_unpaired_electrons_in_r²SCAN+rVV10": 1, "energy_eV": {"r²SCAN+rVV10": 2.67, "RPBE": 1.32, "rev-vdW-DF2": 2.43}, "methods_on_the_sign": "they agree", "bonds_cut": {"W–O": 1}, "its_ligands": "It had 5 of its 5 ligands already.", "atoms_tried": 2, "largest_move_of_the_rest_Å": 0.26}, {"leaves_as": "WOF₄(g)", "its_unpaired_electrons_in_r²SCAN+rVV10": 0, "energy_eV": {"r²SCAN+rVV10": 1.74, "RPBE": 0.32, "rev-vdW-DF2": 1.39}, "methods_on_the_sign": "they agree", "bonds_cut": {"W–F": 1, "W–O": 2}, "net_bonds_gained_by_the_rest": {"W–F": 2}, "its_ligands": "It had 5 of its 5 ligands already.", "atoms_tried": 1, "largest_move_of_the_rest_Å": 1.86}, {"leaves_as": "WO₂F₂(g)", "its_unpaired_electrons_in_r²SCAN+rVV10": 0, "energy_eV": {"r²SCAN+rVV10": 2.01, "RPBE": 0.89, "rev-vdW-DF2": 1.83}, "methods_on_the_sign": "they agree", "bonds_cut": {"W–F": 3, "W–O": 5}, "net_bonds_gained_by_the_rest": {"W–F": 6}, "its_ligands": "It had 3 of its 4 ligands, and took 1 from other atoms.", "atoms_tried": 1, "largest_move_of_the_rest_Å": 2.77}], "from_the_starting_surface": [{"leaves_as": "W(g)", "its_unpaired_electrons_in_r²SCAN+rVV10": 6, "energy_eV": {"r²SCAN+rVV10": 9.83, "RPBE": 8.73, "rev-vdW-DF2": 10.1}, "methods_on_the_sign": "they agree", "bonds_cut": {"W–W": 6, "W–O": 1}, "atoms_tried": 2, "largest_move_of_the_rest_Å": 0.37}]}, "the_modified_layer": {"about": "All in r²SCAN+rVV10, as means over each group. For the surface's own atoms, two numbers are the values before and after the modification. Bonds are judged by distance. A back bond joins two of the starting surface's atoms, other than H and terminal groups, and counts as broken once it's 25% longer or another atom has gone into it. ICOHP (more negative for a stronger covalent bond, and not a bond energy) and the bond order ICOBI come from our DFT code's own, still provisional projection, and compare only between bonds of the same elements. Bader's charges are left out where their basins are in doubt. Löwdin's depend on the projection, and show only trends.", "added_atoms": [{"atoms": "10 F, bonded to 1 W", "height_over_those_Å": 0.39, "Bader_charge_e": -0.59, "Löwdin_charge_e": -0.37, "F–W": {"length_Å": 1.845, "ICOHP_eV": -6.81, "ICOBI": 0.81}}, {"atoms": "4 F, bonded to 2 W", "height_over_those_Å": 1.26, "Bader_charge_e": -0.69, "Löwdin_charge_e": -0.45, "F–W": {"length_Å": 2.096, "range_Å": [2.0, 2.14], "ICOHP_eV": -3.09, "ICOBI": 0.32}}, {"atoms": "2 F, bonded to 3 W", "height_over_those_Å": 1.46, "Bader_charge_e": -0.7, "Löwdin_charge_e": -0.46, "F–W": {"length_Å": 2.251, "range_Å": [2.13, 2.39], "ICOHP_eV": -1.94, "ICOBI": 0.21}}], "lowest_and_highest_added_atom_over_the_starting_top_Å": [-0.07, 4.09], "mean_distance_to_the_nearest_like_added_atom_Å": {"F": 2.6}, "the_surface's_atoms": [{"atoms": "10 W, bonded to 1 F of the added atoms", "rise_Å": -0.04, "Bader_charge_e": [0.54, 0.81], "change_of_Löwdin_charge_e": 0.2, "back_bonds_an_atom": {"before": 7.6, "kept": 7.2, "broken": 0.4}, "kept_back_bonds": {"to": "O, W", "length_Å": [2.585, 2.574], "ICOHP_eV": [-2.68, -2.71], "ICOBI": [0.515, 0.536]}}, {"atoms": "2 W, bonded to 2 F of the added atoms", "rise_Å": -0.02, "Bader_charge_e": [0.38, 0.97], "change_of_Löwdin_charge_e": 0.39, "back_bonds_an_atom": {"before": 7.0, "kept": 6.0, "broken": 1.0}, "kept_back_bonds": {"to": "O, W", "length_Å": [2.609, 2.634], "ICOHP_eV": [-2.76, -2.57], "ICOBI": [0.556, 0.531]}}, {"atoms": "2 lifted W, bonded to 5 F of the added atoms", "rise_Å": 3.44, "Bader_charge_e": [0.38, 3.42], "change_of_Löwdin_charge_e": 1.94, "back_bonds_an_atom": {"before": 7.0, "kept": 1.0, "broken": 6.0}, "kept_back_bonds": {"to": "O", "length_Å": [2.038, 1.904], "ICOHP_eV": [-4.43, -6.67], "ICOBI": [0.547, 0.865]}}], "broken_back_bonds_in_the_cell": 12}, "levels_eV": {"work_function_before_and_after": {"r²SCAN+rVV10": [5.13, 6.33], "RPBE": [4.84, 6.01], "rev-vdW-DF2": [5.27, 6.39]}, "its_change": {"r²SCAN+rVV10": 1.2, "RPBE": 1.16, "rev-vdW-DF2": 1.13}}, "other_structures": {"others_that_r²SCAN+rVV10_relaxed_to_within_0.01_to_0.2_eV_a_cell": 0}, "structure": {"about": "Relaxed in r²SCAN+rVV10, in Cartesian Å, and without its 32 deepest atoms.", "cell": [[10.951, 0.0, 0.0], [-3.65, 10.325, 0.0], [0.0, 0.0, 27.0]], "added": ["F 7.14 0.85 13.94", "F -0.16 6.01 13.94", "F 7.67 2.75 12.31", "F 0.37 7.91 12.31", "F -1.93 6.85 12.10", "F 5.37 1.69 12.10", "F -0.90 4.47 12.07", "F 2.75 9.64 12.07", "F 8.83 0.38 12.06", "F 1.53 5.55 12.06", "F 3.22 3.44 10.12", "F 6.87 8.61 10.12", "F 1.40 8.51 10.03", "F 8.71 3.35 10.03", "F 7.89 6.04 9.79", "F 4.24 0.88 9.78"], "others": ["W -0.22 6.18 12.11", "W 7.08 1.02 12.11", "O -0.10 6.24 10.21", "O 7.21 1.07 10.21", "O 1.37 0.98 9.85", "O 5.03 6.14 9.85", "O 5.97 3.51 9.83", "O -1.33 8.68 9.83", "O 0.37 3.60 9.81", "O 4.02 8.76 9.81", "W 0.86 5.22 8.71", "W 8.17 0.06 8.71", "W 10.82 0.15 8.67", "W 3.52 5.31 8.67", "W 1.74 2.63 8.66", "W 5.39 7.79 8.66", "W 9.97 2.65 8.65", "W 2.67 7.81 8.65", "W 8.18 7.80 8.65", "W 4.53 2.64 8.65", "W -0.02 7.75 8.64", "W 7.28 2.59 8.64", "W 6.32 5.16 8.64", "W -0.98 10.32 8.64", "W 6.36 1.28 6.51", "W -0.94 6.44 6.51", "W 0.91 9.05 6.49", "W 8.21 3.89 6.49", "W -1.84 9.04 6.49", "W 5.46 3.88 6.49", "W -0.02 3.89 6.49", "W 3.63 9.05 6.49", "W 3.66 1.29 6.48", "W 7.31 6.45 6.47", "W 4.53 6.46 6.47", "W 0.88 1.30 6.47", "W 2.71 3.90 6.47", "W 6.36 9.06 6.47", "W 9.10 1.30 6.45", "W 1.80 6.46 6.45"]}, "run_times": ["r²SCAN+rVV10 relaxation of the starting surface in our DFT code, with other functionals' single points (72 atoms): 5,032 s on 16 vCPUs (Intel Xeon).", "r²SCAN+rVV10 relaxations of a gas in our DFT code, with other functionals' single points, 8 runs (1 to 6 atoms): 29 to 1,851 s each on 8 vCPUs (AMD EPYC, Intel Xeon).", "relaxations with the treatment undone, on the learned potential PET-MAD-S (1.6): 21 s on 32 vCPUs (AMD EPYC).", "r²SCAN+rVV10 relaxations of the surfaces that products leave behind, in our DFT code, with other functionals' single points, 3 runs (71 to 83 atoms): 1,693 to 4,562 s each on 32 vCPUs (AMD EPYC 9755, Intel Xeon, Intel Xeon 6975P-C).", "basin hopping on the learned potentials PET-MAD-XS and PET-MAD-S (1.6), 2 runs (88 atoms): 1,778 to 2,234 s each on 16 vCPUs (AMD EPYC).", "random changes to structures, with no calculation: 8 s on 4 vCPUs (AMD EPYC).", "relaxations with a learned potential, and not DFT, 3 runs (88 atoms): 1 to 37 s each on one shared H100.", "r²SCAN+rVV10 relaxations of a coverage's candidates in our DFT code, with other functionals' single points, 2 runs (88 atoms): 7,935 to 9,418 s each on 32 vCPUs (Intel Xeon)."]}